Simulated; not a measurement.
{"formula": "Ba2AgSb", "space_group": "Amm2", "property": "orbital make-up of the electronic states", "method": {"name": "r²SCAN+rVV10, with Löwdin's projections of the states", "program": "our DFT code", "known_error": "In our tests on 61 crystals, our DFT code and VASP agreed within 0.05 eV on a centre and 1 point on a share nine times in ten, but another choice of orbitals often changes a share by 10 to 60% of itself, and typically moves a centre by 0.1 eV, or by 0.3 for an early metal's d and 0.7 for a metal's p."}, "notes": ["Our DFT code projects the states on free atoms' orbitals, made orthogonal by Löwdin's method, and our own script averages over energy, so counts and shares are approximate.", "A shell's centre is the mean energy of the middle 80% of its filled states, over all its element's atoms, and its marks are the means around their 10% and 90% points. Its count includes its share of the bonds, so a formally empty shell has one too.", "Energies are from the Fermi level, and states are counted down to −12 eV, or −17 for Ba 5p, Sb 5s and Sb 5p. A shell may have gaps between its marks, so its centre is a mean and needn't be a level. Weight in a distant band can pull a mark far out, and the centre too.", "Densities of states are of both spins, and are converged to about 5%, except beside narrow peaks and in dips. Those at the Fermi level are averaged over about 0.1 eV, so beside a steep edge they take in its tail.", "The rest of the states lies in shells that aren't named, such as most elements' outer s, or in no orbital, as between the atoms. Most metals' empty p shells aren't projected on, so their neighbours' counts and shares take in part of that weight.", "The empty d shell of Ba is projected on for the shares, and not for the counts.", "The d shell of Ba is wide enough to take in part of the neighbours' states, so its weight at the Fermi level can be too high.", "These states are calculated without spin–orbit coupling, which would split Ba 5p and Sb 5p."], "caution": "The crystal's structure or ground state is in some doubt; see the notes after the results.", "values": {"filled_shells": {"Ba 5p": {"electrons_per_atom": 6.0, "centre_eV": -13.87, "lower_mark_eV": -14.1, "upper_mark_eV": -13.7}, "Ag 4d": {"electrons_per_atom": 9.9, "centre_eV": -4.48, "lower_mark_eV": -4.6, "upper_mark_eV": -4.3}, "Sb 5s": {"electrons_per_atom": 1.8, "centre_eV": -8.51, "lower_mark_eV": -8.9, "upper_mark_eV": -6.6}, "Sb 5p": {"electrons_per_atom": 4.9, "centre_eV": -1.54, "lower_mark_eV": -3.4, "upper_mark_eV": -0.4}}, "states_at_the_fermi_level_per_eV_per_atom": 0.073, "mean_states_per_eV_per_atom_in_ranges_from_the_fermi_level": {"−1.5 to 0 eV": 0.72, "−0.3 to 0 eV": 0.26, "0 to 0.3 eV": 0.1, "0 to 1.5 eV": 0.6}, "shares_at_the_fermi_level_percent": {"Ba 5d": 49, "Sb 5p": 15, "Ag 4d": 1, "Sb 5s": 1, "the rest": 35}, "states_at_the_fermi_level_per_eV_per_atom_of_its_element": {"Ba 5d": 0.071, "Ag 4d": 0.004, "Sb 5s": 0.002, "Sb 5p": 0.043}}, "structure": {"cell": {"a": 4.943, "b": 4.76, "c": 12.625}, "sites": [["Ba", "2a", 0, 0, 0], ["Ba", "2b", 0.5, 0, 0.2729], ["Ag", "2a", 0, 0, 0.709], ["Sb", "2b", 0.5, 0, 0.5606]], "relaxed_in": "r²SCAN+rVV10", "starting_structure": "a calculated one from the Alexandria database"}, "ground_state": {"method": "r²SCAN+rVV10", "program": "our DFT code", "energy_above_hull_meV_per_atom": 96, "magnetic_order": "none"}, "notes_on_the_results": {"notes": ["Within 1.5 eV of the Fermi level the density of states, per eV and atom and averaged over about 0.1 eV, is highest (1.66) at −0.40 eV. It stays above half of that from −0.53 to −0.28 eV. Within 1.5 eV of the Fermi level it is lowest (0.053) at +0.05 eV.", "The remaining notes are on the crystal's structure and ground state.", "Another structure of this formula, one from the Materials Project in space group Fm-3m, lies 47 meV per atom below the crystal.", "The ground state's bands, in r²SCAN+rVV10, touch or overlap only slightly, and that functional can close a real gap."]}, "run_times": {"this_property": ["Our DFT code, r²SCAN+rVV10 single point with density of states, 2 runs (4 atoms, 294 k-points, 2,925-point k-mesh for the density of states): 18 to 28 s each on 16 vCPUs.", "Of these, the runs added for the analysis of the shells (methods run: r²SCAN+rVV10) used 4.8 vCPU-minutes.", "Of these, the runs added for the analysis of the Fermi level (methods run: r²SCAN+rVV10) used 7.5 vCPU-minutes.", "A calculation may also rest on runs that weren't added for it."]}}